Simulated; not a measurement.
{"formula": "UPt", "space_group": "Cmcm", "property": "orbital make-up of the electronic states", "method": {"name": "r²SCAN, with Löwdin's projections of the states", "program": "our DFT code", "known_error": "In our tests on 61 crystals, our DFT code and VASP agreed within 0.05 eV on a centre and 1 point on a share nine times in ten, but another choice of orbitals often changes a share by 10 to 60% of itself, and typically moves a centre by 0.1 eV, or by 0.3 for an early metal's d and 0.7 for a metal's p."}, "notes": ["Our DFT code projects the states on free atoms' orbitals, made orthogonal by Löwdin's method, and our own script averages over energy, so counts and shares are approximate.", "A shell's centre is the mean energy of the middle 80% of its filled states, over all its element's atoms, and its marks are the means around their 10% and 90% points. Its count includes its share of the bonds, so a formally empty shell has one too.", "Energies are from the Fermi level, and states are counted down to −12 eV, or −17 for U 6d. A shell may have gaps between its marks, so its centre is a mean and needn't be a level. Weight in a distant band can pull a mark far out, and the centre too.", "In reality the 5f states of U are much changed by spin–orbit coupling and by correlation, which are left out, so their figures are only a rough guide.", "Densities of states are of both spins, and are converged to about 5%, except beside narrow peaks and in dips. Those at the Fermi level are averaged over about 0.1 eV, so beside a steep edge they take in its tail.", "The rest of the states lies in shells that aren't named, such as most elements' outer s, or in no orbital, as between the atoms. Most metals' empty p shells aren't projected on, so their neighbours' counts and shares take in part of that weight.", "The d shell of U is wide enough to take in part of the neighbours' states, so its weight in the filled states and at the Fermi level can be too high.", "These states are calculated without spin–orbit coupling, which would split Pt 5d.", "The remaining notes are on the crystal's structure and ground state.", "A partly filled 5f shell has several states in r²SCAN, and a calculation can end in one that is up to 0.1 eV per atom above the lowest, with another gap and another ranking of the magnetic orders. In our tests, r²SCAN's volumes for metals with moments on uranium ran from 4% too small to 7% too large.", "DFT can miss strong correlation in the 5f bands of uranium, so the real states at the Fermi level may be quite different.", "r²SCAN can give a metal moments that are too large, or that the real one lacks, and can choose the wrong order."], "caution": "The crystal's structure or ground state is in some doubt; see the notes after the results.", "values": {"filled_shells": {"U 6d": {"electrons_per_atom": 2.6, "centre_eV": -2.96, "lower_mark_eV": -5.4, "upper_mark_eV": -0.4}, "U 5f": {"electrons_per_atom": 2.9, "centre_eV": -0.68, "lower_mark_eV": -3.1, "upper_mark_eV": -0.2}, "Pt 5d": {"electrons_per_atom": 8.7, "centre_eV": -4.0, "lower_mark_eV": -5.1, "upper_mark_eV": -2.9}}, "states_at_the_fermi_level_per_eV_per_atom": 1.18, "mean_states_per_eV_per_atom_in_ranges_from_the_fermi_level": {"−1.5 to 0 eV": 1.28, "−0.3 to 0 eV": 1.72, "0 to 0.3 eV": 1.06, "0 to 1.5 eV": 1.77}, "shares_at_the_fermi_level_percent": {"U 5f": 61, "U 6d": 22, "Pt 5d": 8, "the rest": 9}, "states_at_the_fermi_level_per_eV_per_atom_of_its_element": {"U 6d": 0.53, "U 5f": 1.44, "Pt 5d": 0.18}}, "structure": {"cell": {"a": 3.943, "b": 10.726, "c": 4.332}, "sites": [["U", "4c", 0, 0.1338, 0.25], ["Pt", "4c", 0, 0.4037, 0.25]], "relaxed_in": "r²SCAN", "starting_structure": "a calculated one from the Materials Project"}, "ground_state": {"method": "r²SCAN", "program": "our DFT code", "energy_above_hull_meV_per_atom": 0, "magnetic_order": "antiferromagnetic"}, "notes_on_the_results": {"notes": ["Within 1.5 eV of the Fermi level the density of states, per eV and atom and averaged over about 0.1 eV, is highest (3.92) at +1.45 eV. Within 1.5 eV of the Fermi level it is lowest (0.25) at the lower end of that range.", "The remaining notes are on the crystal's structure and ground state.", "Learned potentials relaxed some other structures of this formula and put them higher, and DFT didn't calculate them, so one may still be lower.", "The ground state's moments on uranium are the spins alone, without the orbital moments that spin–orbit coupling brings. The real moments on uranium, and their order, may be quite different, and in many such metals they vanish."]}, "run_times": {"this_property": ["Our DFT code, r²SCAN single point with density of states (8 atoms, 288 k-points, 1,530-point k-mesh for the density of states, spin-polarised): 43 s on 16 vCPUs (AMD EPYC)."]}}